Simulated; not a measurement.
{"formula": "TiFe", "space_group": "Pm-3m", "property": "the elastic constants, and the bulk, shear and Young's moduli", "method": {"name": "small strains, starting from the crystal as relaxed in r²SCAN+D4", "program": "our DFT code", "run_in": "r²SCAN+D4", "as_run": ["Our DFT code strained the relaxed crystal, in r²SCAN+D4."], "in_general": "The cell is strained slightly along each independent direction, its atoms are relaxed, and the elastic constants are read from the stresses, in the ground state's own method and magnetic order. The moduli are Hill's means for a dense polycrystal at 0 K. They say how a perfect crystal gives at first, and nothing of when it yields or breaks. Our DFT code, VASP or ABINIT gives the forces and stresses, and our own scripts fit the constants to them. Outside our DFT code they also relax the atoms, and they correct VASP's stress for its cutoff."}, "notes": ["Our DFT code strained the relaxed crystal, in r²SCAN+D4."], "values": {"bulk_modulus_in_GPa": 209, "shear_modulus_in_GPa": 118, "Young's_modulus_in_GPa": 299}, "structure": {"cell": {"a": 2.933}, "sites": [["Ti", "1a", 0, 0, 0], ["Fe", "1b", 0.5, 0.5, 0.5]], "relaxed_in": "r²SCAN+D4", "starting_structure": "a measured one from the Crystallography Open Database"}, "notes_on_the_results": {"notes": ["Elastic constants in GPa (atoms relaxed under strains of about 2%): C₁₁ = 430, C₁₂ = 98.7, C₄₄ = 94.2.", "A polycrystal, by Hill's mean: bulk modulus 209 GPa, shear modulus 118 GPa, Young's modulus 299 GPa, Poisson's ratio 0.26.", "A scan of these strained cells with the program dftd4 found no sharp step in D4."]}, "run_times": {"this_calculation": ["Our DFT code, r²SCAN+D4 relaxation in a fixed cell for the elastic constants, 2 runs (2 atoms, 28×28×28 k-mesh, 1 step): 14 to 23 s each on 16 vCPUs.", "Our DFT code, r²SCAN+D4 relaxation in a fixed cell for the elastic constants (2 atoms, 28×28×28 k-mesh, 1 step): 11 s on 4 vCPUs (Intel Xeon).", "dftd4, D4 dispersion coefficients under strain (2 atoms): 1 s on 4 vCPUs (Intel Xeon).", "Together these used 11 vCPU-minutes."]}}